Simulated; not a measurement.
{"formula": "Nb7Ni6", "space_group": "R-3m", "property": "vacancy", "of": {"defect": "Ni vacancy", "charge": 0}, "method": {"name": "r²SCAN supercell, relaxed in a fixed cell", "program": "dft", "known_error": "In 25 pure metals the vacancy's energy was 0.3 eV from the measured one on average and up to 1.1 eV off; no alloy or metallic compound was checked, and of magnetic compounds only two oxides, whose O vacancies were 0.3 and 0.9 eV too high."}, "notes": ["It is in a ferromagnetic supercell of 52 atoms that repeats every 9.8 Å.", "In the compound the chemical potential of Ni is at most its element's, and wherever it is lower, the vacancy costs less by as much."], "caution": "The crystal's structure or ground state is in some doubt; see the notes after the results.", "values": {"formation_energy_with_its_atom_put_in_its_element_eV": 2.44, "the_same_with_no_atom_moved_eV": 2.61, "element_as": "ferromagnetic fcc Ni (space group Fm-3m)", "change_of_net_moment_muB": -2.3}, "structure": {"cell": {"a": 4.902, "c": 26.841}, "sites": [["Nb", "3a", 0, 0, 0], ["Nb", "6c", 0, 0, 0.1641], ["Nb", "6c", 0, 0, 0.347], ["Nb", "6c", 0, 0, 0.4514], ["Ni", "18h", 0.1635, 0.8365, 0.7448]], "relaxed_in": "r²SCAN", "starting_structure": "a calculated one from the Materials Project"}, "ground_state": {"method": "r²SCAN", "program": "dft", "energy_above_hull_meV_per_atom": 0, "magnetic_order": "ferromagnetic", "kind_of_order_is_decided_in_this_method": false}, "notes_on_the_results": {"notes": ["Relaxing moves the nearest atoms: 4 Ni by 0.01 Å inwards on average; 6 Nb by between 0.23 Å inwards and 0.03 Å outwards.", "A learned potential (PET-OMat) gave DFT its first guess, and found no other low minimum by pushing the atoms around this vacancy.", "The remaining notes are on the crystal's structure and ground state.", "The magnetic order is undecided, since the lowest states are too close to rank with confidence. DFT often gives a metal weak moments that the real one lacks, so this one's may not be real."]}, "run_times": {"this_property": ["The learned potential PET-OMat, relaxations of a supercell with a vacancy (51 atoms, 1 defect position): 26 s on 16 vCPUs (Intel Xeon).", "r²SCAN relaxation in a fixed cell, 4 runs (25 k-points, spin-polarised): from 3.7 min (51 atoms, 4 steps) to 6.0 min (52 atoms, 5 steps) on 16 vCPUs (AMD EPYC), summing to 19 min.", "r²SCAN single point, 4 runs (spin-polarised): from 31 s (13 atoms, 864 k-points) to 15 min (51 atoms, 6×6×6 k-mesh) on 16 vCPUs (AMD EPYC), summing to 22 min.", "r²SCAN single point, 2 runs (13 atoms, 100 k-points, spin-polarised): 19 to 21 s each on 4 vCPUs (AMD EPYC).", "Together these used 11 vCPU-hours.", "Its runs, timed or not, include those on the perfect crystal, but not any shared ones behind its element's energy."]}}